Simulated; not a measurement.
{"formula": "AlF3", "space_group": "R-3c", "property": "point defect", "of": {"defect": "Al vacancy"}, "method": {"name": "HSE06 supercell at one k-point, with the atoms relaxed from where r²SCAN left them after a search in PBEsol, and corrected for its size, with r²SCAN's changes of energy in a larger supercell of 152 atoms", "program": "VASP 6.6.1, with our DFT code for the band gap and the permittivities, and pydefect 0.10.1 for the correction", "known_error": "This sort of defect wasn't checked systematically, but donors' levels deeper than 0.1 eV were 0.3 eV from measured ones on average, and anion vacancies' 0.5 eV; it binds localised holes less deeply than our study in r²SCAN, by up to 2 eV in the widest gaps; those tests had no larger supercell and no relaxation in the hybrid."}, "notes": ["Charges from +3 to −3 were calculated, in a supercell of 64 atoms whose images lie 9.8 Å apart. There, at one mean-value k-point, away from Γ, VASP relaxed 44 defect structures with PBEsol, and then, with r²SCAN, the best at each charge that the defect held. A relaxation stops, often at its first step in the second functional, once it is predicted to gain under 4 meV more in the first or 8 meV in the second, and that gain is counted. One that runs out of steps may have up to 50 meV left. The size correction (after Kumagai and Oba) uses a static permittivity of 4.7 to 4.9 by axis.", "At a charge of −1 or above, the vacancy's holes can bond the anions around it in many ways. So further starting structures brought those anions together, or moved one towards the empty site. The most promising new structures, if any, were also relaxed in r²SCAN, and count where it finds them clearly lower. A still lower one isn't ruled out.", "Each charge's spin was chosen at a k-point that splits degenerate levels, and in PBEsol unless another came close there, so a higher one may be the true one. Only the nearest neighbours are listed, so longer bonds may be left out.", "The remaining notes are on the crystal's structure and ground state.", "The gap of a halide in r²SCAN is typically 25 to 35% too narrow, by our tests."], "caution": "Some of these results are doubtful; see the notes after them.", "structure": {"cell": {"a": 4.884, "c": 12.482}, "sites": [["Al", "6b", 0, 0, 0], ["F", "18e", 0.4136, 0, 0.25]], "relaxed_in": "r²SCAN", "starting_structure": "a measured one from the Crystallography Open Database"}, "values": {"host_band_gap_eV": 10.52, "stable_charges": [2, 1, 0, -1, -2, -3], "further_charges_may_be_stable": true, "transition_levels": [{"charges": "+2/+1", "above_valence_band_eV": 0.96, "below_conduction_band_eV": 9.56}, {"charges": "+1/0", "above_valence_band_eV": 1.69, "below_conduction_band_eV": 8.83}, {"charges": "0/-1", "above_valence_band_eV": 2.9, "below_conduction_band_eV": 7.62}, {"charges": "-1/-2", "above_valence_band_eV": 3.88, "below_conduction_band_eV": 6.64}, {"charges": "-2/-3", "above_valence_band_eV": 4.72, "below_conduction_band_eV": 5.8}], "capture_of_a_carrier": {"charge_before": -2, "captures": "electron", "zero_phonon_line_eV": 5.8, "relaxation_energy_eV": 2.57, "mean_phonon_energy_meV": 71, "huang_rhys_factor": 36.2, "classical_barrier_to_nonradiative_capture_eV": 1.02, "emission_peak_if_radiative_eV": 3.23, "emission_width_at_300_K_eV": 1.07}}, "ground_state": {"method": "r²SCAN", "program": "our DFT code", "energy_above_hull_meV_per_atom": 0, "magnetic_order": "none"}, "notes_on_the_results": {"notes": ["VASP then relaxed the perfect cell and eight of the defect's structures in HSE06, on the same lattice. The perfect cell's atoms moved by up to 0.01 Å, which gained 0.01 eV, and the defect's structures were given the same moves beforehand. The valence-band top is the perfect cell's highest level, moved by r²SCAN's step from its k-point to the true top. The gap of 10.52 eV is HSE06's by our DFT code on r²SCAN's structure, plus the 0.01 eV by which relaxing widened it at the cell's k-point.", "With r²SCAN, VASP also relaxed the states that are stable or nearly so in a larger supercell, of 152 atoms whose images lie 12.5 Å apart, and corrected them likewise. That changed their energies by +0.09 eV at +2, −0.06 eV at 0, −0.04 eV at −1, −0.12 eV at −2 and −0.30 eV at −3. HSE06 wasn't run in that cell, and its energies at those charges are given the same changes. A still larger cell might move a level by up to as much again, either way.", "As the Fermi level rises through the gap, the defect's charge goes from +2 to +1, then 0, then −1, then −2, then −3. (+2/+1) lies 0.96 eV above the valence-band top and 9.56 eV below the conduction-band bottom. (+1/0) lies 1.69 eV above the valence-band top and 8.83 eV below the conduction-band bottom. (0/−1) lies 2.90 eV above the valence-band top and 7.62 eV below the conduction-band bottom. (−1/−2) lies 3.88 eV above the valence-band top and 6.64 eV below the conduction-band bottom. (−2/−3) lies 4.72 eV above the valence-band top and 5.80 eV below the conduction-band bottom.", "Counting from the valence-band top, the study from r²SCAN's energies, in HSE06's gap of 10.51 eV on r²SCAN's structure, has (+2/0) unsettled at 1.21 eV; (0/−2) unsettled at 2.81 eV; (−2/−3) at 6.52 eV. That study's energy at a charge of −2 isn't plain r²SCAN's, whose self-interaction tends to spread a carrier. The trapped hole's energy is taken from its orbital, as calculated in the same structure without that carrier.", "At a charge of −3, its 6 nearest F (at first 1.80 Å away) move about 0.2 Å outwards. At a charge of −2, with one unpaired electron and 96% of the atoms' spin on two F, its 6 nearest F (at first 1.80 Å away) move by up to 0.2 Å outwards and 0.2 Å inwards. At a charge of −1, with two unpaired electrons and 96% of the atoms' spin on four F, its 6 nearest F (at first 1.80 Å away) move by up to 0.3 Å outwards and 0.1 Å inwards. At a charge of 0, with three unpaired electrons and 96% of the atoms' spin on six F, its 6 nearest F (at first 1.80 Å away) move by up to 0.1 Å outwards and 0.1 Å inwards. At a charge of +1, with four unpaired electrons and 96% of the atoms' spin on six F, one F atom nearby moves 1.1 Å, and then has 2 F at 1.87 Å.", "At a charge of +3 and −2 the run of a structure that isn't among the stable ones in r²SCAN didn't finish soundly, and is left out.", "The defect's own relaxation in HSE06 gained 0.08 eV at +2, 0.10 eV at +1, 0.13 eV at 0, 0.51 eV at −1, 0.09 eV at −2 and 0.00 eV at −3. With self-interaction taken out, the study in r²SCAN traps a hole 6.52 eV from the valence-band top, at a charge of −2. Methods can differ by half an eV or more on such a carrier, even on one structure.", "At a charge of −2 the defect can capture an electron from the conduction-band bottom, which frees 5.80 eV. The atoms then move, by 4.0 amu^½ Å in mass-weighted distance, and give 2.57 eV to phonons, so the emission peaks at 3.23 eV. Of that relaxation, 0.58 eV is the correction for the cell's size, mostly for the ions' polarisation beyond it. The motion and its forces are only those within the cell. By the forces that set off that motion, the phonons' mean energy is 71 meV, and so the Huang–Rhys factor is 36. That makes the band 1.01 eV wide at half its height in the cold, and 1.07 eV at 300 K. The two states' parabolas cross 1.0 eV up, which is the classical barrier to capture without light. Any error in HSE06's gap passes into these energies. Stiff modes rule the phonons' mean energy, so the Huang–Rhys factor is a lower bound. In our one test, HSE06 put the emission of C in GaN 0.6 eV too low.", "HSE06 often makes so wide a gap too narrow, by a few tenths of an eV or, in the widest, by over 2 eV, so levels may lie further from one edge or both than is given, and one just inside the true gap may be missed."]}, "run_times": {"this_property": ["Our DFT code, r²SCAN single point (8 atoms, 5×5×5 k-mesh): 4 s on 4 vCPUs (AMD EPYC).", "Our DFT code, HSE06 single point with band energies (8 atoms, 4×4×4 k-mesh, bands at 1 k-point): 8 s on 16 vCPUs (AMD EPYC).", "Our DFT code, r²SCAN single point with band energies (8 atoms, 6×6×6 k-mesh, bands at 4 k-points): 4 s on 4 vCPUs (AMD EPYC).", "Our DFT code, r²SCAN DFPT Γ-point phonons, permittivity and Born charges with their ground state (8 atoms, 5×5×5 k-mesh, further k-points of its own for the field's response): 8 s on 16 vCPUs (AMD EPYC).", "pydefect, finite-size charge corrections, 66 runs: 1 to 3 s each on 4 vCPUs, summing to 2.3 min.", "Its runs, timed or not, include those on the perfect crystal, and the semilocal search for the defect's structures."]}}